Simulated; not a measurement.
{"formula": "Mg2Ag5Al5", "space_group": "Pmmm", "property": "optical response and colour of a metal", "method": {"name": "r²SCAN", "program": "dft", "known_error": "In our tests on 21 metals, its reflectance near 633 nm missed the measured one by 4 percentage points in the median, but by 19 to 28 in copper, TiN and AuAl₂, and in an earlier test by 38 in VN."}, "notes": ["The spectrum is that of independent particles, without local fields or spin–orbit coupling. The free electrons' damping isn't calculated, but taken as 0.1 eV. The transitions between bands are smeared by 0.1 eV, and their lifetimes, which would smooth peaks and dips, are left out.", "A reflectance is a flat surface's at normal incidence, and the colour is that of its mirror reflection in daylight. They and ε are means over polarisations. The film is free-standing and has that mean ε, and the sunlight is AM1.5G. The sphere is far smaller than the wavelength, and a value for a range is a mean over photon energy.", "r²SCAN puts the filled d bands of Ag too high, so any transitions from them begin too low, in a true metal by some tenths of an eV.", "The lowest plasmon is taken as the first energy at which ε₁ rises through zero with an ε₂ under 2, or under 5 if that zero is sharp. The strongest peak of energy loss can lie far higher. Over 8 eV ε₁ often grazes zero, so the plasmon can be many eV wide, and another zero could have counted. Its energy hasn't been tested against measurement."], "caution": "The crystal's structure or ground state is in some doubt; see the notes after the results.", "structure": {"cell": {"a": 4.451, "b": 5.319, "c": 9.273}, "sites": [["Mg", "1a", 0, 0, 0], ["Mg", "1g", 0, 0.5, 0.5], ["Ag", "1d", 0.5, 0, 0.5], ["Ag", "2q", 0, 0, 0.3163], ["Ag", "2r", 0, 0.5, 0.1648], ["Al", "1f", 0.5, 0.5, 0], ["Al", "4v", 0.5, 0.2529, 0.2551]], "relaxed_in": "r²SCAN", "starting_structure": "a guess, made by putting other elements into another crystal's structure, and relaxing or resizing it with learned potentials"}, "values": {"unscreened_plasma_energy_of_free_electrons_eV": 5.28, "least_unscreened_plasma_energy_over_polarisations_eV": 4.87, "polarisation_of_plasmon_and_onset": "along a", "lowest_plasmon_eV": 11.91, "interband_onset_eV": null, "reflectance_percent": {"450 nm": 69, "550 nm": 67, "633 nm": 67, "650 nm": 68}, "permittivity_at_633_nm": {"ε1": -12, "ε2": 26}, "interband_ε2": {"0.5 eV": 88, "0.75 eV": 55, "1 eV": 40, "1.25 eV": 31, "1.5 eV": 31, "2 eV": 25, "3 eV": 13, "5 eV": 2.7}, "plasmonic_quality_−ε1/ε2_at_633_nm": 0.47, "colour_CIELAB": {"L*": 86, "a*": 0, "b*": -1, "C*": 2}, "sunlight_absorbed_by_an_opaque_piece_percent": 30, "daylight_through_a_10_nm_film_percent": 17, "width_of_hyperbolic_range_eV": 0.0, "absorption_of_a_small_sphere_in_water_um2_per_um3": {"400 to 700 nm": 11, "700 to 1350 nm": 4.0}, "mean_interband_ε2_from_800_to_2500_nm": 45}, "ground_state": {"method": "r²SCAN", "program": "dft", "energy_above_hull_meV_per_atom": 103, "magnetic_order": "none"}, "notes_on_the_results": {"notes": ["The free electrons' plasma energy is 5.28 eV (5.7 along a, 4.9 along b and 5.2 along c). The plasmon is given for light polarised along a, where the crystal conducts best. With the transitions between bands, the lowest plasmon lies at 11.91 eV, where that polarisation's ε₁ rises through zero and ε₂, with the free electrons' part, is 1.0.", "For light polarised along a, the ε₂ of the transitions between bands is already over 1 at 0.3 eV, the lowest energy that is looked at, so no onset is given. A clear window, in which it stays under 1 just above the plasmon, is looked for only where the plasmon lies under 5 eV.", "At 633 nm, by axis, ε is −3.2 + 24i along a, −18 + 28i along b and −16 + 26i along c. Depending on the polarisation, it reflects 59% along a, 72% along b and 71% along c, a contrast of 13 points.", "The absorption of a small sphere of it in water has no strong, clear peak between 0.5 and 5 eV, but rises to 196 μm² per μm³ by 5 eV. The sphere's plasmon needs ε₁ near −3.5 and a small ε₂.", "The remaining notes are on the crystal's structure and ground state.", "Learned potentials relaxed some other structures of this formula and put them higher, and DFT didn't calculate them, so one may still be lower."]}, "run_times": {"this_property": ["r²SCAN single point with independent-particle optics (12 atoms, 280 k-points, 140-point k-mesh for the optics, 132 bands, k·p interpolation between the k-points): 2.7 min on 4 vCPUs (Intel Xeon)."]}}